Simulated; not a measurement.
{"material": "amorphous Al₁O₀.₆N₀.₆ on 4H-SiC", "family": "amorphous insulators on GaN and silicon carbide", "design": {"channel": "4H-SiC", "host": "Al", "guest": null, "share": 0.1, "nitrogen": 0.5}, "what": "one periodic stack of amorphous Al₁O₀.₆N₀.₆ and 4H-SiC(0001), with two interfaces", "formula": "Al57C120H24N39O39Si120", "method": "Quenched from the melt with the learned potential PET-MAD, and partly relaxed in r²SCAN with the channel's inner planes held. The barriers use this stack's line-up, HSE06 edges for the channel, and dielectric-dependent PBE0 edges for the vibrating glass. The channel is two mirrored halves, whose backs are capped with hydrogen and face each other across a gap.", "check_against_measurements": {"summary": "Barriers for holes were compared with 18 photoemission values from three groups, mostly of simple oxides on GaN. A change of insulator within one group's values was 0.63 eV off, against 1.03 eV for predicting no change, but among the metal oxides alone it was hardly better than predicting no change. Barriers for electrons failed the same check (1.6 eV off, no better than no change), and oxynitrides, the interface's own dipole and the other properties are unchecked.", "properties": {"barrier for holes": {"bar": "missed, with an error in a change of 0.63 eV, where 0.5 was allowed and predicting no change gives 1.03", "least_change_taken_as_resolved": "0.65 eV"}}, "failed": {"barrier for electrons": "an error in a change of 1.63 eV, against a bar of 0.50 and 1.60 for predicting no change"}}, "known_limit": "Against 12 measured cases on GaN and SiC, ten of this method's conduction edges were within about 0.8 eV, as often high as low. MgO's was about 3 eV too low, and that of an oxide of Al and Ti 1.5 eV too high. So a change in the barrier for electrons between insulators was no better than predicting none.", "caveats": ["By our own rule, a cell is partly crystallised if its cations' strongest Bragg peak is over half a perfect crystal's. Glassy ones have 0.15 to 0.4 of it, and some lie between.", "The hybrid's gaps of these glasses can miss those of real films by about 2 eV either way. Silica's is 9.9 eV against a measured 8.9 (Afanas'ev and Stesmans, 2000), and MgO's barriers on GaN are 2.3 eV for holes and 0.1 for electrons, against a measured 1.2 and 2.8 (Supardan and colleagues, 2019)."], "against_photoemission": "This very pair wasn't compared. In the check's Al₂O₃ on 4H-SiC, the insulator's conduction edge over the channel's valence edge is 0.82 eV below one group's measured value, and the barrier for holes is 0.71 eV above one group's measured value. Nitrogen moves the valence edge, and this design may miss by another amount.", "quench_ps": 13.8, "partly_crystallised": false, "strongest_bragg_peak_of_the_cations": 0.38, "barriers_ev": {"electrons": 0.973, "holes": 0.584}, "r2scan_gap_at_one_k_point_ev": 1.351, "largest_force_left_ev_angstrom": 0.112, "structure_from_learned_potential": {"lattice_angstrom": [[9.228, 5.328, 0.0], [-9.228, 5.328, 0.0], [0.0, 0.0, 45.014]], "sites_fractional": [["Si", 0.999, 0.5019, 0.6106], ["Si", 0.1706, 0.8318, 0.6071], ["Si", 0.0104, 0.0066, 0.6064], ["Si", 0.1697, 0.3356, 0.6105], ["Si", 0.3342, 0.6631, 0.6084], ["Si", 0.3384, 0.1724, 0.6081], ["Si", 0.5059, 0.5048, 0.6084], ["Si", 0.6731, 0.8334, 0.6066], ["Si", 0.5078, 0.0046, 0.6089], ["Si", 0.6676, 0.3352, 0.6079], ["Si", 0.839, 0.6699, 0.6099], ["Si", 0.835, 0.1695, 0.61], ["C", 0.168, 0.6646, 0.5948], ["C", 0.3382, 0.0023, 0.5959], ["C", 0.1736, 0.1733, 0.594], ["C", 0.3362, 0.5, 0.5949], ["C", 0.5024, 0.8342, 0.5951], ["C", 0.5031, 0.3367, 0.5939], ["C", 0.673, 0.6679, 0.5941], ["C", 0.8382, 0.0043, 0.5944], ["C", 0.6702, 0.1691, 0.5949], ["C", 0.8357, 0.5025, 0.5954], ["C", 0.0048, 0.8346, 0.5943], ["C", 0.0017, 0.3358, 0.5963], ["Si", 0.1663, 0.6655, 0.5528], ["Si", 0.3343, 0.0005, 0.553], ["Si", 0.1681, 0.1686, 0.5525], ["Si", 0.3334, 0.4995, 0.553], ["Si", 0.5001, 0.8333, 0.5528], ["Si", 0.5002, 0.3342, 0.5525], ["Si", 0.6679, 0.6665, 0.5525], ["Si", 0.8341, 0.0012, 0.5526], ["Si", 0.6675, 0.1669, 0.5528], ["Si", 0.8339, 0.5007, 0.5531], ["Si", 0.0001, 0.8329, 0.5525], ["Si", 0.0002, 0.3338, 0.5536], ["C", 0.1667, 0.5, 0.539], ["C", 0.3333, 0.8333, 0.539], ["C", 0.1667, 1.0, 0.539], ["C", 0.3333, 0.3333, 0.539], ["C", 0.5, 0.6667, 0.539], ["C", 0.5, 0.1667, 0.539], ["C", 0.6667, 0.5, 0.539], ["C", 0.8333, 0.8333, 0.539], ["C", 0.6667, 1.0, 0.539], ["C", 0.8333, 0.3333, 0.539], ["C", 0.0, 0.6667, 0.539], ["C", 0.0, 0.1667, 0.539], ["Si", 0.1667, 0.5, 0.4969], ["Si", 0.3333, 0.8333, 0.4969], ["Si", 0.1667, 1.0, 0.4969], ["Si", 0.3333, 0.3333, 0.4969], ["Si", 0.5, 0.6667, 0.4969], ["Si", 0.5, 0.1667, 0.4969], ["Si", 0.6667, 0.5, 0.4969], ["Si", 0.8333, 0.8333, 0.4969], ["Si", 0.6667, 1.0, 0.4969], ["Si", 0.8333, 0.3333, 0.4969], ["Si", 0.0, 0.6667, 0.4969], ["Si", 0.0, 0.1667, 0.4969], ["C", 0.1667, 0.6667, 0.4829], ["C", 0.3333, 0.0, 0.4829], ["C", 0.1667, 0.1667, 0.4829], ["C", 0.3333, 0.5, 0.4829], ["C", 0.5, 0.8333, 0.4829], ["C", 0.5, 0.3333, 0.4829], ["C", 0.6667, 0.6667, 0.4829], ["C", 0.8333, 0.0, 0.4829], ["C", 0.6667, 0.1667, 0.4829], ["C", 0.8333, 0.5, 0.4829], ["C", 0.0, 0.8333, 0.4829], ["C", 0.0, 0.3333, 0.4829], ["Si", 0.1667, 0.6667, 0.441], ["Si", 0.3333, 0.0, 0.441], ["Si", 0.1667, 0.1667, 0.441], ["Si", 0.3333, 0.5, 0.441], ["Si", 0.5, 0.8333, 0.441], ["Si", 0.5, 0.3333, 0.441], ["Si", 0.6667, 0.6667, 0.441], ["Si", 0.8333, 0.0, 0.441], ["Si", 0.6667, 0.1667, 0.441], ["Si", 0.8333, 0.5, 0.441], ["Si", 0.0, 0.8333, 0.441], ["Si", 0.0, 0.3333, 0.441], ["C", 1.0, 0.5, 0.4271], ["C", 0.1667, 0.8333, 0.4271], ["C", 0.0, 0.0, 0.4271], ["C", 0.1667, 0.3333, 0.4271], ["C", 0.3333, 0.6667, 0.4271], ["C", 0.3333, 0.1667, 0.4271], ["C", 0.5, 0.5, 0.4271], ["C", 0.6667, 0.8333, 0.4271], ["C", 0.5, 1.0, 0.4271], ["C", 0.6667, 0.3333, 0.4271], ["C", 0.8333, 0.6667, 0.4271], ["C", 0.8333, 0.1667, 0.4271], ["Si", 1.0, 0.5, 0.3851], ["Si", 0.1667, 0.8333, 0.3851], ["Si", 0.0, 0.0, 0.3851], ["Si", 0.1667, 0.3333, 0.3851], ["Si", 0.3333, 0.6667, 0.3851], ["Si", 0.3333, 0.1667, 0.3851], ["Si", 0.5, 0.5, 0.3851], ["Si", 0.6667, 0.8333, 0.3851], ["Si", 0.5, 1.0, 0.3851], ["Si", 0.6667, 0.3333, 0.3851], ["Si", 0.8333, 0.6667, 0.3851], ["Si", 0.8333, 0.1667, 0.3851], ["C", 0.1667, 0.6667, 0.371], ["C", 0.3333, 0.0, 0.371], ["C", 0.1667, 0.1667, 0.371], ["C", 0.3333, 0.5, 0.371], ["C", 0.5, 0.8333, 0.371], ["C", 0.5, 0.3333, 0.371], ["C", 0.6667, 0.6667, 0.371], ["C", 0.8333, 0.0, 0.371], ["C", 0.6667, 0.1667, 0.371], ["C", 0.8333, 0.5, 0.371], ["C", 0.0, 0.8333, 0.371], ["C", 0.0, 0.3333, 0.371], ["H", 0.1667, 0.6667, 0.3473], ["H", 0.3333, 0.0, 0.3473], ["H", 0.1667, 0.1667, 0.3473], ["H", 0.3333, 0.5, 0.3473], ["H", 0.5, 0.8333, 0.3473], ["H", 0.5, 0.3333, 0.3473], ["H", 0.6667, 0.6667, 0.3473], ["H", 0.8333, 0.0, 0.3473], ["H", 0.6667, 0.1667, 0.3473], ["H", 0.8333, 0.5, 0.3473], ["H", 0.0, 0.8333, 0.3473], ["H", 0.0, 0.3333, 0.3473], ["Si", 0.9952, 0.4967, 0.9994], ["Si", 0.1622, 0.8395, 0.9988], ["Si", 0.9988, 0.0067, 0.0016], ["Si", 0.1699, 0.3438, 0.0005], ["Si", 0.3329, 0.6768, 0.9966], ["Si", 0.3309, 0.1727, 0.9999], ["Si", 0.5034, 0.5091, 0.0002], ["Si", 0.6694, 0.8385, 0.9989], ["Si", 0.4971, 0.0082, 0.9971], ["Si", 0.6679, 0.3387, 0.0001], ["Si", 0.8348, 0.6715, 0.0005], ["Si", 0.8293, 0.1651, 0.0007], ["C", 0.1632, 0.6694, 0.0116], ["C", 0.3307, 0.0042, 0.013], ["C", 0.1668, 0.1736, 0.0142], ["C", 0.3364, 0.5108, 0.0134], ["C", 0.4996, 0.8403, 0.0119], ["C", 0.5, 0.3382, 0.013], ["C", 0.6697, 0.6718, 0.0142], ["C", 0.8324, 0.0026, 0.015], ["C", 0.6641, 0.1702, 0.0138], ["C", 0.8339, 0.5044, 0.0137], ["C", 0.9988, 0.8382, 0.0143], ["C", 0.9984, 0.3349, 0.0143], ["Si", 0.1665, 0.6671, 0.055], ["Si", 0.3332, 0.0005, 0.0554], ["Si", 0.1668, 0.1679, 0.0561], ["Si", 0.3341, 0.5028, 0.0555], ["Si", 0.4997, 0.8346, 0.0548], ["Si", 0.4999, 0.3339, 0.0557], ["Si", 0.6672, 0.6677, 0.056], ["Si", 0.8328, 0.0002, 0.0564], ["Si", 0.6657, 0.1666, 0.0557], ["Si", 0.8336, 0.5006, 0.056], ["Si", 0.9999, 0.834, 0.0562], ["Si", 0.9997, 0.3336, 0.056], ["C", 0.1667, 0.5, 0.0698], ["C", 0.3333, 0.8333, 0.0698], ["C", 0.1667, 1.0, 0.0698], ["C", 0.3333, 0.3333, 0.0698], ["C", 0.5, 0.6667, 0.0698], ["C", 0.5, 0.1667, 0.0698], ["C", 0.6667, 0.5, 0.0698], ["C", 0.8333, 0.8333, 0.0698], ["C", 0.6667, 1.0, 0.0698], ["C", 0.8333, 0.3333, 0.0698], ["C", 0.0, 0.6667, 0.0698], ["C", 0.0, 0.1667, 0.0698], ["Si", 0.1667, 0.5, 0.1119], ["Si", 0.3333, 0.8333, 0.1119], ["Si", 0.1667, 1.0, 0.1119], ["Si", 0.3333, 0.3333, 0.1119], ["Si", 0.5, 0.6667, 0.1119], ["Si", 0.5, 0.1667, 0.1119], ["Si", 0.6667, 0.5, 0.1119], ["Si", 0.8333, 0.8333, 0.1119], ["Si", 0.6667, 1.0, 0.1119], ["Si", 0.8333, 0.3333, 0.1119], ["Si", 0.0, 0.6667, 0.1119], ["Si", 0.0, 0.1667, 0.1119], ["C", 0.1667, 0.6667, 0.1259], ["C", 0.3333, 0.0, 0.1259], ["C", 0.1667, 0.1667, 0.1259], ["C", 0.3333, 0.5, 0.1259], ["C", 0.5, 0.8333, 0.1259], ["C", 0.5, 0.3333, 0.1259], ["C", 0.6667, 0.6667, 0.1259], ["C", 0.8333, 0.0, 0.1259], ["C", 0.6667, 0.1667, 0.1259], ["C", 0.8333, 0.5, 0.1259], ["C", 0.0, 0.8333, 0.1259], ["C", 0.0, 0.3333, 0.1259], ["Si", 0.1667, 0.6667, 0.1678], ["Si", 0.3333, 0.0, 0.1678], ["Si", 0.1667, 0.1667, 0.1678], ["Si", 0.3333, 0.5, 0.1678], ["Si", 0.5, 0.8333, 0.1678], ["Si", 0.5, 0.3333, 0.1678], ["Si", 0.6667, 0.6667, 0.1678], ["Si", 0.8333, 0.0, 0.1678], ["Si", 0.6667, 0.1667, 0.1678], ["Si", 0.8333, 0.5, 0.1678], ["Si", 0.0, 0.8333, 0.1678], ["Si", 0.0, 0.3333, 0.1678], ["C", 1.0, 0.5, 0.1817], ["C", 0.1667, 0.8333, 0.1817], ["C", 0.0, 0.0, 0.1817], ["C", 0.1667, 0.3333, 0.1817], ["C", 0.3333, 0.6667, 0.1817], ["C", 0.3333, 0.1667, 0.1817], ["C", 0.5, 0.5, 0.1817], ["C", 0.6667, 0.8333, 0.1817], ["C", 0.5, 1.0, 0.1817], ["C", 0.6667, 0.3333, 0.1817], ["C", 0.8333, 0.6667, 0.1817], ["C", 0.8333, 0.1667, 0.1817], ["Si", 1.0, 0.5, 0.2237], ["Si", 0.1667, 0.8333, 0.2237], ["Si", 0.0, 0.0, 0.2237], ["Si", 0.1667, 0.3333, 0.2237], ["Si", 0.3333, 0.6667, 0.2237], ["Si", 0.3333, 0.1667, 0.2237], ["Si", 0.5, 0.5, 0.2237], ["Si", 0.6667, 0.8333, 0.2237], ["Si", 0.5, 1.0, 0.2237], ["Si", 0.6667, 0.3333, 0.2237], ["Si", 0.8333, 0.6667, 0.2237], ["Si", 0.8333, 0.1667, 0.2237], ["C", 0.1667, 0.6667, 0.2378], ["C", 0.3333, 0.0, 0.2378], ["C", 0.1667, 0.1667, 0.2378], ["C", 0.3333, 0.5, 0.2378], ["C", 0.5, 0.8333, 0.2378], ["C", 0.5, 0.3333, 0.2378], ["C", 0.6667, 0.6667, 0.2378], ["C", 0.8333, 0.0, 0.2378], ["C", 0.6667, 0.1667, 0.2378], ["C", 0.8333, 0.5, 0.2378], ["C", 0.0, 0.8333, 0.2378], ["C", 0.0, 0.3333, 0.2378], ["H", 0.1667, 0.6667, 0.2615], ["H", 0.3333, 0.0, 0.2615], ["H", 0.1667, 0.1667, 0.2615], ["H", 0.3333, 0.5, 0.2615], ["H", 0.5, 0.8333, 0.2615], ["H", 0.5, 0.3333, 0.2615], ["H", 0.6667, 0.6667, 0.2615], ["H", 0.8333, 0.0, 0.2615], ["H", 0.6667, 0.1667, 0.2615], ["H", 0.8333, 0.5, 0.2615], ["H", 0.0, 0.8333, 0.2615], ["H", 0.0, 0.3333, 0.2615], ["N", 0.0522, 0.8359, 0.8068], ["N", 0.1763, 0.3578, 0.9626], ["N", 0.7927, 0.1354, 0.8623], ["N", 0.9577, 0.4291, 0.8663], ["N", 0.2579, 0.4034, 0.7691], ["N", 0.2283, 0.7255, 0.7042], ["O", 0.7415, 0.2424, 0.8018], ["Al", 0.284, 0.3699, 0.7267], ["Al", 0.7783, 0.2942, 0.8777], ["N", 0.4345, 0.7449, 0.7588], ["Al", 0.5268, 0.8301, 0.9391], ["O", 0.2523, 0.5702, 0.8884], ["Al", 0.032, 0.8593, 0.6617], ["O", 0.3784, 0.6376, 0.821], ["N", 0.1437, 0.9814, 0.6916], ["N", 0.8361, 0.1635, 0.6497], ["Al", 0.141, 0.0138, 0.8273], ["Al", 0.0049, 0.3438, 0.6653], ["Al", 0.6796, 0.6814, 0.9362], ["Al", 0.6704, 0.511, 0.8775], ["Al", 0.1786, 0.6723, 0.665], ["Al", 0.8357, 0.49, 0.9361], ["Al", 0.986, 0.8527, 0.9436], ["Al", 0.5967, 0.4846, 0.7234], ["N", 0.1552, 0.7436, 0.8549], ["Al", 0.3317, 0.7664, 0.8372], ["O", 0.0316, 0.6217, 0.917], ["Al", 0.2921, 0.5848, 0.7807], ["N", 0.8463, 0.5265, 0.8082], ["O", 0.6963, 0.9804, 0.7999], ["O", 0.655, 0.3312, 0.6439], ["Al", 0.0999, 0.9531, 0.7724], ["N", 0.6408, 0.3355, 0.8608], ["O", 0.1882, 0.0715, 0.9163], ["Al", 0.6175, 0.8149, 0.7794], ["Al", 0.506, 0.8246, 0.658], ["Al", 0.364, 0.5247, 0.9427], ["Al", 0.8451, 0.8385, 0.8749], ["Al", 0.6792, 0.6727, 0.6647], ["N", 0.5258, 0.3623, 0.8055], ["O", 0.0042, 0.1783, 0.9215], ["N", 0.8536, 0.8491, 0.9158], ["Al", 0.4034, 0.9124, 0.767], ["Al", 0.0062, 0.2929, 0.8575], ["N", 0.1692, 0.338, 0.6494], ["Al", 0.1407, 0.7491, 0.7853], ["Al", 0.3114, 0.9342, 0.8725], ["O", 0.1598, 0.8137, 0.6444], ["Al", 0.0213, 0.0195, 0.7152], ["N", 0.8487, 0.6806, 0.6496], ["N", 0.6786, 0.8332, 0.6451], ["O", 0.8268, 0.672, 0.8603], ["O", 0.5121, 0.5263, 0.9639], ["Al", 0.6359, 0.9576, 0.8744], ["Al", 0.9519, 0.249, 0.7225], ["Al", 0.3126, 0.0177, 0.9419], ["O", 0.7251, 0.9255, 0.7494], ["N", 0.9667, 0.8852, 0.7434], ["O", 0.9963, 0.004, 0.9646], ["N", 0.8242, 0.1578, 0.9625], ["Al", 0.6636, 0.0796, 0.6798], ["N", 0.4624, 0.914, 0.8594], ["N", 0.1778, 0.1338, 0.7913], ["Al", 0.9678, 0.6799, 0.8352], ["Al", 0.6931, 0.5499, 0.7923], ["O", 0.5565, 0.065, 0.7567], ["Al", 0.9935, 0.3077, 0.947], ["N", 0.0978, 0.5669, 0.7695], ["O", 0.7219, 0.5613, 0.7535], ["Al", 0.3664, 0.3087, 0.7804], ["Al", 0.6745, 0.177, 0.9461], ["O", 0.7135, 0.5394, 0.9158], ["Al", 0.9361, 0.3928, 0.7908], ["O", 0.2984, 0.8939, 0.9118], ["N", 0.5156, 0.5135, 0.647], ["Al", 0.3435, 0.4838, 0.6674], ["Al", 0.0989, 0.5897, 0.8818], ["Al", 0.7268, 0.0922, 0.7642], ["O", 0.6855, 0.3441, 0.9634], ["N", 0.9976, 0.5067, 0.6502], ["O", 0.3486, 0.1886, 0.6446], ["O", 0.3638, 0.3308, 0.6875], ["O", 0.6587, 0.9776, 0.9147], ["O", 0.7757, 0.1786, 0.7077], ["Al", 0.5442, 0.6544, 0.8381], ["Al", 0.4563, 0.2984, 0.8468], ["O", 0.8449, 0.6741, 0.9625], ["Al", 0.1578, 0.1188, 0.8801], ["O", 0.6375, 0.6816, 0.8013], ["O", 0.5243, 0.9982, 0.6462], ["O", 0.322, 0.3745, 0.9174], ["N", 0.1524, 0.8502, 0.96], ["Al", 0.6948, 0.8566, 0.714], ["N", 0.4924, 0.0251, 0.958], ["N", 0.9227, 0.2397, 0.7616], ["O", 0.3155, 0.1696, 0.9629], ["O", 0.1657, 0.2846, 0.8684], ["O", 0.9748, 0.4681, 0.9622], ["N", 0.4896, 0.4885, 0.8616], ["O", 0.8576, 0.9679, 0.6942], ["O", 0.5145, 0.6683, 0.9194], ["N", 0.9542, 0.6467, 0.7081], ["Al", 0.1549, 0.8503, 0.717], ["O", 0.4383, 0.3565, 0.7417], ["O", 0.6737, 0.8149, 0.8599], ["O", 0.3485, 0.5444, 0.7055], ["N", 0.1042, 0.2153, 0.7108], ["O", 0.7786, 0.3087, 0.9173], ["N", 0.3325, 0.6862, 0.9565], ["N", 0.3353, 0.6623, 0.6475], ["O", 0.6593, 0.4235, 0.6923], ["Al", 0.798, 0.1337, 0.8222], ["Al", 0.6903, 0.3516, 0.8208], ["Al", 0.8472, 0.5305, 0.6751], ["Al", 0.1889, 0.2165, 0.9387], ["Al", 0.1989, 0.7327, 0.9368], ["Al", 0.5128, 0.3451, 0.6641], ["O", 0.0086, 0.9841, 0.858], ["N", 0.998, 0.2809, 0.8166], ["Al", 0.8321, 0.0032, 0.937], ["Al", 0.0695, 0.5748, 0.7261], ["O", 0.3171, 0.8269, 0.8014], ["Al", 0.395, 0.7292, 0.7178], ["Al", 0.084, 0.2491, 0.7849], ["Al", 0.3209, 0.4533, 0.8831], ["O", 0.0264, 0.4184, 0.7032], ["N", 0.6784, 0.677, 0.7063], ["N", 0.6815, 0.84, 0.9614], ["N", 0.2964, 0.1052, 0.8554], ["Al", 0.1968, 0.1712, 0.6721], ["N", 0.2249, 0.892, 0.7548], ["Al", 0.8469, 0.707, 0.7301], ["N", 0.0227, 0.0127, 0.6441], ["N", 0.5527, 0.8806, 0.6958], ["Al", 0.8549, 0.0008, 0.6566]]}, "structure_after_r2scan": {"lattice_angstrom": [[9.228, 5.328, 0.0], [-9.228, 5.328, 0.0], [0.0, 0.0, 45.014]], "sites_fractional": [["Si", 0.9967, 0.4979, 0.6109], ["Si", 0.1688, 0.8284, 0.6076], ["Si", 0.0087, 0.003, 0.607], ["Si", 0.1676, 0.3316, 0.6109], ["Si", 0.332, 0.6595, 0.6087], ["Si", 0.3363, 0.1681, 0.6084], ["Si", 0.5035, 0.5007, 0.6088], ["Si", 0.671, 0.8295, 0.6071], ["Si", 0.5057, 0.001, 0.6092], ["Si", 0.6652, 0.3312, 0.6082], ["Si", 0.8366, 0.6657, 0.6103], ["Si", 0.8329, 0.1653, 0.6105], ["C", 0.1663, 0.6617, 0.595], ["C", 0.3363, 0.9986, 0.5962], ["C", 0.1716, 0.1696, 0.5942], ["C", 0.3343, 0.4966, 0.5951], ["C", 0.5008, 0.8311, 0.5953], ["C", 0.5011, 0.3332, 0.5941], ["C", 0.6707, 0.6643, 0.5943], ["C", 0.8363, 0.0005, 0.5947], ["C", 0.6685, 0.1658, 0.5952], ["C", 0.8337, 0.4989, 0.5956], ["C", 0.003, 0.8314, 0.5947], ["C", 0.0, 0.3324, 0.5965], ["Si", 0.1661, 0.6649, 0.5529], ["Si", 0.3341, 0.9999, 0.5531], ["Si", 0.1679, 0.1681, 0.5527], ["Si", 0.3331, 0.4988, 0.5531], ["Si", 0.4998, 0.8328, 0.553], ["Si", 0.4999, 0.3337, 0.5526], ["Si", 0.6676, 0.6658, 0.5527], ["Si", 0.8339, 0.0006, 0.5528], ["Si", 0.6672, 0.1664, 0.553], ["Si", 0.8336, 0.5001, 0.5533], ["Si", 0.9999, 0.8324, 0.5527], ["Si", 0.9998, 0.3331, 0.5537], ["C", 0.1667, 0.5, 0.539], ["C", 0.3333, 0.8333, 0.539], ["C", 0.1667, 1.0, 0.539], ["C", 0.3333, 0.3333, 0.539], ["C", 0.5, 0.6667, 0.539], ["C", 0.5, 0.1667, 0.539], ["C", 0.6667, 0.5, 0.539], ["C", 0.8333, 0.8333, 0.539], ["C", 0.6667, 1.0, 0.539], ["C", 0.8333, 0.3333, 0.539], ["C", 0.0, 0.6667, 0.539], ["C", 0.0, 0.1667, 0.539], ["Si", 0.1667, 0.5, 0.4969], ["Si", 0.3333, 0.8333, 0.4969], ["Si", 0.1667, 1.0, 0.4969], ["Si", 0.3333, 0.3333, 0.4969], ["Si", 0.5, 0.6667, 0.4969], ["Si", 0.5, 0.1667, 0.4969], ["Si", 0.6667, 0.5, 0.4969], ["Si", 0.8333, 0.8333, 0.4969], ["Si", 0.6667, 1.0, 0.4969], ["Si", 0.8333, 0.3333, 0.4969], ["Si", 0.0, 0.6667, 0.4969], ["Si", 0.0, 0.1667, 0.4969], ["C", 0.1667, 0.6667, 0.4829], ["C", 0.3333, 0.0, 0.4829], ["C", 0.1667, 0.1667, 0.4829], ["C", 0.3333, 0.5, 0.4829], ["C", 0.5, 0.8333, 0.4829], ["C", 0.5, 0.3333, 0.4829], ["C", 0.6667, 0.6667, 0.4829], ["C", 0.8333, 0.0, 0.4829], ["C", 0.6667, 0.1667, 0.4829], ["C", 0.8333, 0.5, 0.4829], ["C", 0.0, 0.8333, 0.4829], ["C", 0.0, 0.3333, 0.4829], ["Si", 0.1667, 0.6667, 0.441], ["Si", 0.3333, 0.0, 0.441], ["Si", 0.1667, 0.1667, 0.441], ["Si", 0.3333, 0.5, 0.441], ["Si", 0.5, 0.8333, 0.441], ["Si", 0.5, 0.3333, 0.441], ["Si", 0.6667, 0.6667, 0.441], ["Si", 0.8333, 0.0, 0.441], ["Si", 0.6667, 0.1667, 0.441], ["Si", 0.8333, 0.5, 0.441], ["Si", 0.0, 0.8333, 0.441], ["Si", 0.0, 0.3333, 0.441], ["C", 1.0, 0.5, 0.4271], ["C", 0.1667, 0.8333, 0.4271], ["C", 0.0, 0.0, 0.4271], ["C", 0.1667, 0.3333, 0.4271], ["C", 0.3333, 0.6667, 0.4271], ["C", 0.3333, 0.1667, 0.4271], ["C", 0.5, 0.5, 0.4271], ["C", 0.6667, 0.8333, 0.4271], ["C", 0.5, 1.0, 0.4271], ["C", 0.6667, 0.3333, 0.4271], ["C", 0.8333, 0.6667, 0.4271], ["C", 0.8333, 0.1667, 0.4271], ["Si", 1.0, 0.5, 0.3851], ["Si", 0.1667, 0.8333, 0.3851], ["Si", 0.0, 0.0, 0.3851], ["Si", 0.1667, 0.3333, 0.3851], ["Si", 0.3333, 0.6667, 0.3851], ["Si", 0.3333, 0.1667, 0.3851], ["Si", 0.5, 0.5, 0.3851], ["Si", 0.6667, 0.8333, 0.3851], ["Si", 0.5, 1.0, 0.3851], ["Si", 0.6667, 0.3333, 0.3851], ["Si", 0.8333, 0.6667, 0.3851], ["Si", 0.8333, 0.1667, 0.3851], ["C", 0.1667, 0.6667, 0.371], ["C", 0.3333, 0.0, 0.371], ["C", 0.1667, 0.1667, 0.371], ["C", 0.3333, 0.5, 0.371], ["C", 0.5, 0.8333, 0.371], ["C", 0.5, 0.3333, 0.371], ["C", 0.6667, 0.6667, 0.371], ["C", 0.8333, 0.0, 0.371], ["C", 0.6667, 0.1667, 0.371], ["C", 0.8333, 0.5, 0.371], ["C", 0.0, 0.8333, 0.371], ["C", 0.0, 0.3333, 0.371], ["H", 0.1667, 0.6667, 0.3473], ["H", 0.3333, 0.0, 0.3473], ["H", 0.1667, 0.1667, 0.3473], ["H", 0.3333, 0.5, 0.3473], ["H", 0.5, 0.8333, 0.3473], ["H", 0.5, 0.3333, 0.3473], ["H", 0.6667, 0.6667, 0.3473], ["H", 0.8333, 0.0, 0.3473], ["H", 0.6667, 0.1667, 0.3473], ["H", 0.8333, 0.5, 0.3473], ["H", 0.0, 0.8333, 0.3473], ["H", 0.0, 0.3333, 0.3473], ["Si", 0.9932, 0.493, 0.9998], ["Si", 0.1592, 0.8347, 0.999], ["Si", 0.997, 0.0026, 0.0016], ["Si", 0.1674, 0.3394, 0.0005], ["Si", 0.332, 0.6727, 0.9967], ["Si", 0.3285, 0.1683, 1.0], ["Si", 0.5007, 0.504, 0.0006], ["Si", 0.6676, 0.8338, 0.999], ["Si", 0.4962, 0.0058, 0.998], ["Si", 0.6666, 0.3361, 0.0007], ["Si", 0.8317, 0.6665, 0.0001], ["Si", 0.8276, 0.1615, 0.001], ["C", 0.1621, 0.6661, 0.0117], ["C", 0.3283, 0.0004, 0.0134], ["C", 0.165, 0.1699, 0.0143], ["C", 0.334, 0.5066, 0.0136], ["C", 0.4987, 0.8372, 0.0121], ["C", 0.4976, 0.3339, 0.0133], ["C", 0.6672, 0.6675, 0.0143], ["C", 0.831, 0.9989, 0.015], ["C", 0.6634, 0.1679, 0.0143], ["C", 0.8328, 0.5017, 0.0142], ["C", 0.996, 0.8342, 0.014], ["C", 0.9969, 0.3315, 0.0145], ["Si", 0.1662, 0.6664, 0.0549], ["Si", 0.3326, 0.9998, 0.0554], ["Si", 0.1664, 0.1673, 0.056], ["Si", 0.3337, 0.5021, 0.0555], ["Si", 0.4995, 0.8339, 0.0547], ["Si", 0.4994, 0.333, 0.0557], ["Si", 0.667, 0.667, 0.0559], ["Si", 0.8327, 0.9996, 0.0563], ["Si", 0.6656, 0.1662, 0.0559], ["Si", 0.8334, 0.5004, 0.0561], ["Si", 0.9992, 0.8332, 0.0559], ["Si", 0.9994, 0.3329, 0.056], ["C", 0.1667, 0.5, 0.0698], ["C", 0.3333, 0.8333, 0.0698], ["C", 0.1667, 1.0, 0.0698], ["C", 0.3333, 0.3333, 0.0698], ["C", 0.5, 0.6667, 0.0698], ["C", 0.5, 0.1667, 0.0698], ["C", 0.6667, 0.5, 0.0698], ["C", 0.8333, 0.8333, 0.0698], ["C", 0.6667, 1.0, 0.0698], ["C", 0.8333, 0.3333, 0.0698], ["C", 0.0, 0.6667, 0.0698], ["C", 0.0, 0.1667, 0.0698], ["Si", 0.1667, 0.5, 0.1119], ["Si", 0.3333, 0.8333, 0.1119], ["Si", 0.1667, 1.0, 0.1119], ["Si", 0.3333, 0.3333, 0.1119], ["Si", 0.5, 0.6667, 0.1119], ["Si", 0.5, 0.1667, 0.1119], ["Si", 0.6667, 0.5, 0.1119], ["Si", 0.8333, 0.8333, 0.1119], ["Si", 0.6667, 1.0, 0.1119], ["Si", 0.8333, 0.3333, 0.1119], ["Si", 0.0, 0.6667, 0.1119], ["Si", 0.0, 0.1667, 0.1119], ["C", 0.1667, 0.6667, 0.1259], ["C", 0.3333, 0.0, 0.1259], ["C", 0.1667, 0.1667, 0.1259], ["C", 0.3333, 0.5, 0.1259], ["C", 0.5, 0.8333, 0.1259], ["C", 0.5, 0.3333, 0.1259], ["C", 0.6667, 0.6667, 0.1259], ["C", 0.8333, 0.0, 0.1259], ["C", 0.6667, 0.1667, 0.1259], ["C", 0.8333, 0.5, 0.1259], ["C", 0.0, 0.8333, 0.1259], ["C", 0.0, 0.3333, 0.1259], ["Si", 0.1667, 0.6667, 0.1678], ["Si", 0.3333, 0.0, 0.1678], ["Si", 0.1667, 0.1667, 0.1678], ["Si", 0.3333, 0.5, 0.1678], ["Si", 0.5, 0.8333, 0.1678], ["Si", 0.5, 0.3333, 0.1678], ["Si", 0.6667, 0.6667, 0.1678], ["Si", 0.8333, 0.0, 0.1678], ["Si", 0.6667, 0.1667, 0.1678], ["Si", 0.8333, 0.5, 0.1678], ["Si", 0.0, 0.8333, 0.1678], ["Si", 0.0, 0.3333, 0.1678], ["C", 1.0, 0.5, 0.1817], ["C", 0.1667, 0.8333, 0.1817], ["C", 0.0, 0.0, 0.1817], ["C", 0.1667, 0.3333, 0.1817], ["C", 0.3333, 0.6667, 0.1817], ["C", 0.3333, 0.1667, 0.1817], ["C", 0.5, 0.5, 0.1817], ["C", 0.6667, 0.8333, 0.1817], ["C", 0.5, 1.0, 0.1817], ["C", 0.6667, 0.3333, 0.1817], ["C", 0.8333, 0.6667, 0.1817], ["C", 0.8333, 0.1667, 0.1817], ["Si", 1.0, 0.5, 0.2237], ["Si", 0.1667, 0.8333, 0.2237], ["Si", 0.0, 0.0, 0.2237], ["Si", 0.1667, 0.3333, 0.2237], ["Si", 0.3333, 0.6667, 0.2237], ["Si", 0.3333, 0.1667, 0.2237], ["Si", 0.5, 0.5, 0.2237], ["Si", 0.6667, 0.8333, 0.2237], ["Si", 0.5, 1.0, 0.2237], ["Si", 0.6667, 0.3333, 0.2237], ["Si", 0.8333, 0.6667, 0.2237], ["Si", 0.8333, 0.1667, 0.2237], ["C", 0.1667, 0.6667, 0.2378], ["C", 0.3333, 0.0, 0.2378], ["C", 0.1667, 0.1667, 0.2378], ["C", 0.3333, 0.5, 0.2378], ["C", 0.5, 0.8333, 0.2378], ["C", 0.5, 0.3333, 0.2378], ["C", 0.6667, 0.6667, 0.2378], ["C", 0.8333, 0.0, 0.2378], ["C", 0.6667, 0.1667, 0.2378], ["C", 0.8333, 0.5, 0.2378], ["C", 0.0, 0.8333, 0.2378], ["C", 0.0, 0.3333, 0.2378], ["H", 0.1667, 0.6667, 0.2615], ["H", 0.3333, 0.0, 0.2615], ["H", 0.1667, 0.1667, 0.2615], ["H", 0.3333, 0.5, 0.2615], ["H", 0.5, 0.8333, 0.2615], ["H", 0.5, 0.3333, 0.2615], ["H", 0.6667, 0.6667, 0.2615], ["H", 0.8333, 0.0, 0.2615], ["H", 0.6667, 0.1667, 0.2615], ["H", 0.8333, 0.5, 0.2615], ["H", 0.0, 0.8333, 0.2615], ["H", 0.0, 0.3333, 0.2615], ["N", 0.0429, 0.8192, 0.8073], ["N", 0.1712, 0.3506, 0.9625], ["N", 0.7863, 0.1218, 0.8632], ["N", 0.9519, 0.4161, 0.8669], ["N", 0.2499, 0.3873, 0.7694], ["N", 0.2218, 0.7121, 0.7045], ["O", 0.7309, 0.2225, 0.802], ["Al", 0.2773, 0.3564, 0.727], ["Al", 0.7726, 0.2817, 0.8784], ["N", 0.4251, 0.7298, 0.759], ["Al", 0.5243, 0.8102, 0.9384], ["O", 0.2432, 0.5494, 0.8918], ["Al", 0.0272, 0.8523, 0.6619], ["O", 0.3683, 0.6227, 0.8213], ["N", 0.1373, 0.9698, 0.6923], ["N", 0.8332, 0.1573, 0.6502], ["Al", 0.1324, 0.9974, 0.8276], ["Al", 0.0001, 0.3362, 0.6656], ["Al", 0.6834, 0.6716, 0.937], ["Al", 0.662, 0.4963, 0.8777], ["Al", 0.1746, 0.664, 0.6652], ["Al", 0.8333, 0.488, 0.9372], ["Al", 0.008, 0.8754, 0.9393], ["Al", 0.5903, 0.4721, 0.7239], ["N", 0.1494, 0.7282, 0.8557], ["Al", 0.3248, 0.7552, 0.8369], ["O", 0.0303, 0.6135, 0.9175], ["Al", 0.282, 0.5682, 0.7806], ["N", 0.837, 0.5076, 0.8087], ["O", 0.6884, 0.9633, 0.8011], ["O", 0.6519, 0.3268, 0.6441], ["Al", 0.0894, 0.9371, 0.7728], ["N", 0.6316, 0.319, 0.8614], ["O", 0.1609, 0.0449, 0.9174], ["Al", 0.6088, 0.8006, 0.7797], ["Al", 0.5019, 0.8167, 0.6583], ["Al", 0.3587, 0.5103, 0.9423], ["Al", 0.8356, 0.8234, 0.8749], ["Al", 0.6752, 0.6659, 0.6653], ["N", 0.5172, 0.3457, 0.8059], ["O", 0.9956, 0.17, 0.9219], ["N", 0.85, 0.8414, 0.9157], ["Al", 0.3922, 0.8971, 0.7669], ["Al", 0.9983, 0.2789, 0.8578], ["N", 0.1649, 0.3313, 0.6498], ["Al", 0.1314, 0.7344, 0.7854], ["Al", 0.305, 0.9204, 0.8729], ["O", 0.1559, 0.8072, 0.6448], ["Al", 0.0148, 0.0071, 0.716], ["N", 0.8455, 0.6751, 0.6501], ["N", 0.6755, 0.8274, 0.6457], ["O", 0.8188, 0.6565, 0.8607], ["O", 0.5059, 0.5163, 0.9645], ["Al", 0.6283, 0.9428, 0.8744], ["Al", 0.9424, 0.2352, 0.723], ["Al", 0.3183, 0.0095, 0.9438], ["O", 0.713, 0.9145, 0.75], ["N", 0.9526, 0.8751, 0.7446], ["O", 0.9983, 0.0051, 0.9645], ["N", 0.8196, 0.1511, 0.9629], ["Al", 0.6574, 0.0707, 0.6799], ["N", 0.4546, 0.8991, 0.8598], ["N", 0.1703, 0.1185, 0.792], ["Al", 0.9596, 0.6625, 0.8357], ["Al", 0.6849, 0.5334, 0.7925], ["O", 0.5455, 0.0512, 0.7579], ["Al", 0.9877, 0.3014, 0.9467], ["N", 0.0897, 0.5519, 0.7699], ["O", 0.7154, 0.5495, 0.7538], ["Al", 0.3575, 0.2924, 0.7806], ["Al", 0.6719, 0.1757, 0.9472], ["O", 0.7079, 0.5279, 0.9159], ["Al", 0.9272, 0.3777, 0.7912], ["O", 0.2962, 0.8894, 0.9125], ["N", 0.5115, 0.5067, 0.6476], ["Al", 0.3385, 0.4744, 0.6679], ["Al", 0.0944, 0.5747, 0.8826], ["Al", 0.7162, 0.0809, 0.7661], ["O", 0.684, 0.3413, 0.9643], ["N", 0.9942, 0.5006, 0.6506], ["O", 0.345, 0.182, 0.6449], ["O", 0.358, 0.32, 0.6879], ["O", 0.6494, 0.9605, 0.9146], ["O", 0.7669, 0.1681, 0.708], ["Al", 0.5338, 0.6379, 0.8382], ["Al", 0.4469, 0.283, 0.847], ["O", 0.8362, 0.6606, 0.9624], ["Al", 0.1462, 0.1017, 0.8802], ["O", 0.6277, 0.6651, 0.8015], ["O", 0.5218, 0.9922, 0.6467], ["O", 0.3158, 0.3543, 0.9178], ["N", 0.1518, 0.8449, 0.9603], ["Al", 0.6891, 0.8476, 0.7147], ["N", 0.4922, 0.0263, 0.9594], ["N", 0.9134, 0.2256, 0.7621], ["O", 0.309, 0.1595, 0.9629], ["O", 0.1565, 0.2683, 0.8689], ["O", 0.9707, 0.4615, 0.9629], ["N", 0.4803, 0.4718, 0.8618], ["O", 0.8515, 0.9568, 0.6947], ["O", 0.5132, 0.652, 0.9197], ["N", 0.9494, 0.6373, 0.709], ["Al", 0.1483, 0.8355, 0.7168], ["O", 0.4316, 0.3428, 0.7421], ["O", 0.6639, 0.7979, 0.8602], ["O", 0.3409, 0.5319, 0.7059], ["N", 0.0973, 0.2029, 0.7113], ["O", 0.7754, 0.302, 0.918], ["N", 0.3322, 0.6796, 0.9567], ["N", 0.3316, 0.6556, 0.6477], ["O", 0.6545, 0.4149, 0.6927], ["Al", 0.791, 0.1179, 0.823], ["Al", 0.6802, 0.3327, 0.8212], ["Al", 0.8435, 0.5235, 0.6757], ["Al", 0.1761, 0.202, 0.9397], ["Al", 0.1965, 0.725, 0.9371], ["Al", 0.5083, 0.3376, 0.6645], ["O", 0.9992, 0.9677, 0.8579], ["N", 0.9896, 0.2659, 0.8171], ["Al", 0.8235, 0.9948, 0.9369], ["Al", 0.0621, 0.5613, 0.7266], ["O", 0.3083, 0.8153, 0.8015], ["Al", 0.3882, 0.7164, 0.718], ["Al", 0.0743, 0.2331, 0.7851], ["Al", 0.3122, 0.4342, 0.8837], ["O", 0.0177, 0.405, 0.7037], ["N", 0.6712, 0.6666, 0.7069], ["N", 0.6802, 0.8314, 0.9616], ["N", 0.2873, 0.0892, 0.8565], ["Al", 0.19, 0.1616, 0.6726], ["N", 0.2129, 0.8754, 0.7548], ["Al", 0.84, 0.6967, 0.7307], ["N", 0.0199, 0.008, 0.6448], ["N", 0.5465, 0.8709, 0.6962], ["Al", 0.8515, 0.9946, 0.6573]]}, "definitions": "The barrier for holes is the channel's valence edge less the insulator's, and that for electrons is the insulator's conduction edge less the channel's. By our own rule, the glass's valence edge passes over one filled level for every 20 anions, which in oxides usually puts it 0.2 to 0.7 eV under the highest, and with nitrogen can put it further. Its conduction edge passes over up to as many empty levels that are spread over fewer than ten atoms.", "run_times": ["r²SCAN and HSE06 on the channel's crystal (8 atoms): 8 s on 16 vCPUs (Intel Xeon).", "melt, quench and vibrations of the glass with PET-MAD, 6 runs (132 atoms): 2,852 to 2,933 s each on 4 vCPUs (AMD EPYC).", "r²SCAN relaxation of the glass in the DFT code, 6 runs (132 atoms): 133 to 817 s each on 16 vCPUs (AMD EPYC, Intel Xeon).", "levels of the glass in the DFT code, once with HSE06 and twice with dielectric-dependent PBE0, 6 runs (132 atoms): 118 to 254 s each on 16 vCPUs (AMD EPYC, Intel Xeon).", "melt and quench of the insulator on the channel with PET-MAD, 10 runs (303 atoms): 832 to 2,089 s each on 16 vCPUs (AMD EPYC, Intel Xeon).", "r²SCAN relaxation of the stack in the DFT code, 10 runs (399 atoms): 154 to 648 s each on 16 vCPUs (AMD EPYC, Intel Xeon)."]}